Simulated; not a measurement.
{"formula": "Ag2CdSiTe4", "space_group": "I-42m", "property": "Pockels effect", "method": {"name": "r²SCAN perturbation theory for χ⁽²⁾, the Raman tensors and the Born charges, and r²SCAN+rVV10 finite displacements for the vibrations at Γ, in a clamped cell at 0 K and at low optical frequency", "program": "The DFT code, with our own scripts for combining those by Veithen, Gonze and Ghosez's formula", "known_error": "The error of these figures isn't known, since our tests against measurement counted no such run."}, "notes": ["The values leave out spin–orbit coupling.", "The remaining notes are on the crystal's structure and ground state.", "r²SCAN+rVV10 puts Cu's and Ag's filled d levels too high, so such a compound's gap is typically 0.6 to 1.1 eV too narrow, and can close.", "With spin–orbit coupling a gap in r²SCAN+rVV10 is usually too narrow, so it needn't be nearer the real one than the gap without."], "caution": "Some of these results are doubtful; see the notes after them.", "structure": {"cell": {"a": 6.269, "c": 12.613}, "sites": [["Ag", "4d", 0, 0.5, 0.25], ["Cd", "2a", 0, 0, 0], ["Si", "2b", 0, 0, 0.5], ["Te", "8i", 0.2276, 0.2276, 0.3785]], "relaxed_in": "r²SCAN+rVV10", "starting_structure": "a calculated one, made by putting other elements into a structure from the Materials Project or the Crystallography Open Database and relaxing it with the learned potential PET-OMat"}, "values": {"largest_r_pm_per_V": null, "largest_n3r_pm_per_V": null, "largest_n3r_over_the_permittivity_along_the_field_pm_per_V": null}, "ground_state": {"method": "r²SCAN+rVV10", "program": "dft", "energy_above_hull_meV_per_atom": 13, "magnetic_order": "none"}, "notes_on_the_results": {"notes": ["This run failed a check, so its figures are only in these notes, as calculated, and aren't given as values. In r²SCAN+rVV10 the least direct gap is only 0.66 eV, which is too small for us to rely on a response of third order.", "The electrons' response keeps r²SCAN's own gap, which is about 0.7 eV on its k-mesh, though a mesh can miss the band edges. The cell is clamped, as above its acoustic resonances, so the part that a piezoelectric strain adds is left out.", "r in pm/V, with its electrons' and its ions' parts in brackets, and x, y and z along a, b and c: r₆₃ = +7.18 (+6.57, +0.60), r₄₁ = +6.27 (+6.37, −0.09), and symmetry gives the rest.", "The largest coefficient for any polarisation of the light and direction of the field is 7.65 pm/V, for light polarised at θ = 60° from z and φ = 45° from x, and a field at θ = 46° from z and φ = 45° from x. The clamped permittivity along that field is 11.5.", "Of that coefficient, taken as positive, the electrons give +7.39 pm/V and the ions +0.25. The ions' largest parts come from the vibrations at 141 cm⁻¹ (+0.52 pm/V, with its kinetic energy 63% on Te and 36% on Ag), 60 cm⁻¹ (+0.22 pm/V, with 53% on Cd and 37% on Te) and 324 cm⁻¹ (−0.22 pm/V, with 89% on Si and 11% on Te).", "The electrons' refractive index n at low frequency is 3.041 for light polarised across c and 3.091 along it. A field E changes the refractive index n by −n³rE/2.", "The product n³r reaches 218 pm/V, for about the same light and field as r.", "The ratio of n³r to the clamped permittivity along the field reaches 19.0 pm/V, for light polarised at θ = 63° from z and φ = 45° from x, and a field at θ = 36° from z and φ = 45° from x. There n is 3.051, the clamped permittivity is 11.4, and r is 7.59 pm/V, of which the electrons give +7.25 pm/V and the ions +0.34. The ions' largest parts come from the vibrations at 141 cm⁻¹ (+0.39 pm/V, with its kinetic energy 63% on Te and 36% on Ag) and 60 cm⁻¹ (+0.27 pm/V, with 53% on Cd and 37% on Te)."]}, "run_times": {"this_property": ["r²SCAN DFPT Raman tensors and χ⁽²⁾ with their ground state (8 atoms, 4×4×4 k-mesh, 7×7×7 k-mesh for the density and further k-points of its own for the field's response): 10 min on 16 vCPUs (AMD EPYC).", "r²SCAN+rVV10 finite-difference Γ-point phonons with their ground state (8 atoms, 147 k-points): 67 s on 16 vCPUs (AMD EPYC).", "r²SCAN DFPT permittivity and Born charges with their ground state (8 atoms, 147 k-points, 147-point k-mesh for the density and further k-points of its own for the field's response): 47 s on 16 vCPUs (AMD EPYC).", "Together these used 3.2 vCPU-hours."]}}